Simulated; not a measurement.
{"material": "La₂Ni₃ on AlN(10-10)", "family": "contacts to nitride semiconductors", "design": {"semiconductor": "AlN", "face": "(10-10)", "contact": "La2Ni3"}, "name": "La₂Ni₃ on AlN(10-10)", "semiconductor": "AlN", "semiconductor_face": "(10-10)", "contact": "La2Ni3", "contact_structure": "relaxed from COD 1540869", "contact_space_group": "Cmce", "spin": "none, so any magnetic order is left out", "terminating_element": null, "segregated_element": null, "method": "Periodic cells of alternating semiconductor and contact, each with two interfaces and its own orientation of the contact, which takes the strain. The learned potential PET-MAD chose each cell's endings and arrangement. Our DFT code then relaxed all but the semiconductor's middle in r²SCAN (PAW, 480 eV). A barrier joins r²SCAN's Fermi level to the bulk's HSE06 band edges through the electrostatic potential in that middle, with spin–orbit coupling in the valence edge. It and the interface energy are means of the cell's two interfaces. The interface energy is against the bulk semiconductor and the strained contact, whose strain energy is the learned potential's, at the chemical potentials given, which are in the middle of any range that is left free, and against the pure element for any added atoms. That with no reservoir has each cell at the potentials that favour it least, of those that the two crystals allow. A relaxation has settled once its forces are under 0.12 eV/Å and the next step promises under 0.03 eV, or once they are under 0.35 eV/Å and two steps have gained under 0.03 eV.", "check_against_measurements": {"summary": "This method failed its comparison with measurements on such contacts. Against published electron barriers of 13 contacts on GaN and AlN, it was 1.16 eV off (root mean square), though studies of n-type and p-type layers differ by more than that among themselves. Within one study, the difference between two contacts was 1.00 eV off, which is worse than the 0.42 eV of predicting none. AlGaN₂, BN, most compounds and interface energies are unchecked. That comparison came before the search was made to favour stoichiometric faces, and a rerun of most of its cases was still worse than predicting none. The calculated gaps of GaN and AlN are 3.15 and 5.61 eV, against a measured 3.43 (Liu et al., MRS Proceedings) and 6.02 (Physical Review B 82, 075208, 2010). So these values are this method's, and aren't known to be a real contact's.", "properties": {}}, "notes": ["with one cell, the barrier is that of the arrangement found, and another search could give a different one", "every interface is clean and at 0 K; the search lets the outer 3 to 4 Å of each crystal mix, which for a reactive metal can take up most or all of the contact, as that may be only 11 Å thick", "the search is short and can miss the lowest arrangement, and the barriers have no image lowering or band bending", "the k-mesh is shifted to leave out the zone's centre, so states at a band's very edge aren't sampled; a negative barrier means that the Fermi level lies in the band, and its size is rough", "VASP supplied the band edges' small steps from the k-mesh to the true extrema, and the spin–orbit shift", "in choosing the cells, any more or less N than a stoichiometric face has was priced at whichever end of the semiconductor's range of chemical potentials favours it least"], "electron_barrier_eV": 2.75, "hole_barrier_eV": 2.85, "hse06_band_gap_eV": 5.61, "interface_energy_J_per_m2": 1.31, "interface_energy_with_no_reservoir_J_per_m2": 1.47, "values_are": "means over the cells", "cells_without_a_result": 0, "barrier_standard_error_eV": 0.27, "barrier_standard_error_is": "from the 0.27 eV by which such a contact's cells usually scatter", "chemical_potentials_against_the_elements_eV": {"Al": -1.63, "N": -1.63, "La": -0.34, "Ni": -0.23}, "cells": [{"contact_face": "(001)", "contact_strains_percent": [0.3, -3.4], "area_angstrom2": 46.3, "formula": "Al54La20N54Ni26", "electron_barrier_eV": 2.75, "hole_barrier_eV": 2.85, "interface_energy_J_per_m2": 1.31, "k_mesh": [6, 4, 1], "largest_force_eV_per_angstrom": 0.097, "relaxation_settled": true, "thickest_mixed_layer_angstrom": 0.0, "contact_atoms": 46, "contact_atoms_over_3.6_angstrom_from_the_semiconductors": 36, "structure_from_the_learned_potential": {"lattice_angstrom": [[0.0, 4.974, 0.0], [-9.318, 0.0, 0.0], [1.307, -2.479, 43.523]], "species": ["Ni", "Ni", "Ni", "Ni", "La", "Ni", "Ni", "La", "La", "La", "Al", "Al", "Al", "N", "N", "N", "N", "N", "N", "Al", "Al", "Al", "Al", "Al", "Al", "N", "N", "N", "N", "N", "N", "Al", "Al", "Al", "Al", "N", "Al", "N", "Al", "N", "Al", "N", "Al", "N", "Al", "N", "Al", "N", "Al", "N", "Al", "N", "Al", "N", "Al", "N", "Al", "N", "Al", "N", "Al", "N", "Al", "N", "Al", "N", "Al", "N", "Al", "N", "Al", "N", "Al", "N", "Al", "N", "Al", "N", "Al", "N", "Al", "N", "Al", "N", "Al", "N", "Al", "N", "Al", "N", "Al", "N", "Al", "N", "Al", "Al", "Al", "N", "N", "N", "N", "N", "N", "Al", "Al", "Al", "Al", "Al", "Al", "N", "N", "N", "N", "N", "N", "Al", "Al", "Al", "La", "La", "La", "Ni", "Ni", "La", "Ni", "Ni", "Ni", "Ni", "La", "La", "Ni", "Ni", "La", "La", "Ni", "Ni", "Ni", "Ni", "La", "La", "Ni", "Ni", "La", "La", "Ni", "Ni", "Ni", "Ni", "La", "La", "Ni", "Ni", "La", "La"], "cartesian_positions_angstrom": [[-8.56, 1.596, -15.877], [-3.817, 1.569, -15.861], [-3.777, 3.969, -15.795], [-8.548, 4.044, -15.807], [-6.19, 0.089, -14.965], [-3.05, 0.302, -13.866], [-0.092, 0.316, -13.863], [-1.552, 3.086, -13.673], [-7.903, 2.387, -13.165], [-4.522, 2.372, -13.152], [-3.08, 4.954, -11.319], [-0.028, 4.956, -11.315], [-6.212, 4.926, -11.229], [-9.31, 3.052, -11.218], [-3.116, 3.05, -11.213], [-6.212, 3.041, -11.182], [-7.776, 0.594, -10.372], [-4.65, 0.596, -10.373], [-1.554, 0.57, -10.353], [-1.554, 2.46, -10.324], [-7.77, 2.49, -10.227], [-4.653, 2.491, -10.223], [-1.554, 4.967, -8.542], [-4.651, 4.986, -8.522], [-7.775, 4.985, -8.522], [-1.553, 3.068, -8.535], [-7.768, 3.09, -8.487], [-4.658, 3.091, -8.484], [-6.213, 0.602, -7.647], [-0.006, 0.595, -7.639], [-3.102, 0.595, -7.64], [-0.015, 2.493, -7.606], [-3.092, 2.493, -7.606], [-6.213, 2.499, -7.591], [-6.212, 0.015, -5.824], [-6.212, 3.091, -5.823], [-3.104, 0.012, -5.824], [-3.104, 3.087, -5.831], [-0.001, 0.012, -5.824], [-0.002, 3.087, -5.831], [-7.765, 2.501, -4.931], [-7.765, 0.602, -4.931], [-4.659, 2.501, -4.931], [-4.659, 0.602, -4.931], [-1.553, 2.501, -4.931], [-1.553, 0.602, -4.931], [-4.659, 0.014, -3.138], [-4.659, 3.089, -3.138], [-1.553, 0.014, -3.138], [-1.553, 3.089, -3.138], [-7.765, 0.014, -3.138], [-7.765, 3.089, -3.138], [-6.212, 2.501, -2.242], [-6.212, 0.602, -2.242], [-3.106, 2.501, -2.242], [-3.106, 0.602, -2.242], [0.0, 2.501, -2.242], [0.0, 0.602, -2.242], [-3.106, 0.014, -0.448], [-3.106, 3.089, -0.448], [0.0, 0.014, -0.448], [0.0, 3.089, -0.448], [-6.212, 0.014, -0.448], [-6.212, 3.089, -0.448], [-4.659, 2.501, 0.448], [-4.659, 0.602, 0.448], [-1.553, 2.501, 0.448], [-1.553, 0.602, 0.448], [-7.765, 2.501, 0.448], [-7.765, 0.602, 0.448], [-1.553, 0.014, 2.242], [-1.553, 3.089, 2.242], [-7.765, 0.014, 2.242], [-7.765, 3.089, 2.242], [-4.659, 0.014, 2.242], [-4.659, 3.089, 2.242], [-3.106, 2.501, 3.138], [-3.106, 0.602, 3.138], [0.0, 2.501, 3.138], [0.0, 0.602, 3.138], [-6.212, 2.501, 3.138], [-6.212, 0.602, 3.138], [0.0, 0.014, 4.931], [0.0, 3.089, 4.931], [-6.212, 0.014, 4.931], [-6.212, 3.089, 4.931], [-3.106, 0.014, 4.931], [-3.106, 3.089, 4.931], [-1.554, 2.5, 5.825], [-1.556, 0.601, 5.831], [-7.764, 2.503, 5.824], [-7.765, 0.605, 5.823], [-4.657, 2.5, 5.825], [-4.657, 0.601, 5.831], [-7.763, 4.988, 7.591], [-4.644, 4.982, 7.607], [-1.567, 4.982, 7.606], [-1.557, 3.084, 7.64], [-4.652, 3.084, 7.64], [-7.763, 3.091, 7.647], [-0.001, 0.607, 8.484], [-6.209, 0.606, 8.487], [-3.106, 0.584, 8.536], [-6.201, 2.501, 8.523], [-0.008, 2.501, 8.522], [-3.104, 2.483, 8.544], [-0.004, 4.979, 10.222], [-6.204, 4.981, 10.228], [-3.104, 4.949, 10.324], [-3.104, 3.059, 10.356], [-6.2, 3.085, 10.375], [-0.007, 3.084, 10.373], [-7.765, 0.56, 11.18], [-1.542, 0.566, 11.21], [-4.666, 0.568, 11.217], [-7.763, 2.442, 11.228], [-4.631, 2.472, 11.317], [-1.575, 2.47, 11.321], [-0.139, 4.882, 13.154], [-6.078, 4.873, 13.164], [-3.115, 0.611, 13.672], [-1.598, 2.792, 13.86], [-4.584, 2.807, 13.858], [-7.796, 2.588, 14.968], [-5.432, 1.561, 15.81], [-0.887, 1.489, 15.8], [-0.854, 4.067, 15.859], [-5.42, 4.082, 15.879], [-7.776, 0.189, 17.198], [-3.13, 2.9, 16.709], [-1.623, 0.339, 17.828], [-6.35, 2.767, 17.814], [-4.788, 0.366, 18.56], [-0.272, 2.744, 18.586], [-2.487, 4.051, 19.754], [-7.138, 1.546, 19.803], [-2.49, 1.58, 19.771], [-7.128, 4.021, 19.806], [-0.213, 0.298, 21.02], [-4.86, 2.809, 20.991], [-1.679, 2.806, 21.76], [-6.336, 0.312, 21.763], [-3.144, 0.3, 22.504], [-7.817, 2.811, 22.538], [-0.873, 4.052, 23.768], [-5.537, 1.548, 23.722], [-0.867, 1.578, 23.75], [-5.545, 4.02, 23.72], [-7.881, 0.369, 24.97], [-3.08, 2.743, 24.938], [-1.73, 0.342, 25.698], [-6.323, 2.769, 25.712], [-4.891, 0.188, 26.325], [-0.226, 2.9, 26.808]]}, "structure_relaxed_in_r2scan": {"lattice_angstrom": [[0.0, 4.974, 0.0], [-9.318, 0.0, 0.0], [1.265, -2.467, 43.855]], "species": ["Ni", "Ni", "Ni", "Ni", "La", "Ni", "Ni", "La", "La", "La", "Al", "Al", "Al", "N", "N", "N", "N", "N", "N", "Al", "Al", "Al", "Al", "Al", "Al", "N", "N", "N", "N", "N", "N", "Al", "Al", "Al", "Al", "N", "Al", "N", "Al", "N", "Al", "N", "Al", "N", "Al", "N", "Al", "N", "Al", "N", "Al", "N", "Al", "N", "Al", "N", "Al", "N", "Al", "N", "Al", "N", "Al", "N", "Al", "N", "Al", "N", "Al", "N", "Al", "N", "Al", "N", "Al", "N", "Al", "N", "Al", "N", "Al", "N", "Al", "N", "Al", "N", "Al", "N", "Al", "N", "Al", "N", "Al", "N", "Al", "Al", "Al", "N", "N", "N", "N", "N", "N", "Al", "Al", "Al", "Al", "Al", "Al", "N", "N", "N", "N", "N", "N", "Al", "Al", "Al", "La", "La", "La", "Ni", "Ni", "La", "Ni", "Ni", "Ni", "Ni", "La", "La", "Ni", "Ni", "La", "La", "Ni", "Ni", "Ni", "Ni", "La", "La", "Ni", "Ni", "La", "La", "Ni", "Ni", "Ni", "Ni", "La", "La", "Ni", "Ni", "La", "La"], "cartesian_positions_angstrom": [[-8.533, 1.568, -15.939], [-3.846, 1.558, -15.927], [-3.76, 3.934, -15.853], [-8.536, 4.037, -15.873], [-6.214, -0.032, -15.014], [-3.161, 0.263, -13.897], [-0.006, 0.275, -13.881], [-1.545, 3.077, -13.72], [-7.886, 2.321, -13.142], [-4.544, 2.326, -13.113], [-3.088, 4.958, -11.321], [-0.02, 4.959, -11.322], [-6.212, 4.957, -11.278], [-9.305, 3.064, -11.202], [-3.12, 3.064, -11.193], [-6.21, 3.069, -11.159], [-7.775, 0.618, -10.365], [-4.65, 0.619, -10.362], [-1.553, 0.576, -10.352], [-1.552, 2.469, -10.338], [-7.768, 2.514, -10.228], [-4.656, 2.514, -10.217], [-1.553, 4.976, -8.559], [-4.653, 5.001, -8.543], [-7.772, 5.0, -8.545], [-1.553, 3.077, -8.526], [-7.768, 3.105, -8.471], [-4.657, 3.106, -8.465], [-6.213, 0.612, -7.639], [-0.004, 0.602, -7.636], [-3.102, 0.603, -7.635], [-0.015, 2.501, -7.615], [-3.09, 2.501, -7.614], [-6.213, 2.509, -7.598], [-6.212, 0.018, -5.836], [-6.212, 3.094, -5.814], [-3.105, 0.015, -5.837], [-3.103, 3.089, -5.822], [-0.001, 0.015, -5.838], [-0.002, 3.089, -5.823], [-7.765, 2.501, -4.931], [-7.765, 0.602, -4.931], [-4.659, 2.501, -4.931], [-4.659, 0.602, -4.931], [-1.553, 2.501, -4.931], [-1.553, 0.602, -4.931], [-4.659, 0.014, -3.138], [-4.659, 3.089, -3.138], [-1.553, 0.014, -3.138], [-1.553, 3.089, -3.138], [-7.765, 0.014, -3.138], [-7.765, 3.089, -3.138], [-6.212, 2.501, -2.242], [-6.212, 0.602, -2.242], [-3.106, 2.501, -2.242], [-3.106, 0.602, -2.242], [0.0, 2.501, -2.242], [0.0, 0.602, -2.242], [-3.106, 0.014, -0.448], [-3.106, 3.089, -0.448], [0.0, 0.014, -0.448], [0.0, 3.089, -0.448], [-6.212, 0.014, -0.448], [-6.212, 3.089, -0.448], [-4.659, 2.501, 0.448], [-4.659, 0.602, 0.448], [-1.553, 2.501, 0.448], [-1.553, 0.602, 0.448], [-7.765, 2.501, 0.448], [-7.765, 0.602, 0.448], [-1.553, 0.014, 2.242], [-1.553, 3.089, 2.242], [-7.765, 0.014, 2.242], [-7.765, 3.089, 2.242], [-4.659, 0.014, 2.242], [-4.659, 3.089, 2.242], [-3.106, 2.501, 3.138], [-3.106, 0.602, 3.138], [0.0, 2.501, 3.138], [0.0, 0.602, 3.138], [-6.212, 2.501, 3.138], [-6.212, 0.602, 3.138], [0.0, 0.014, 4.931], [0.0, 3.089, 4.931], [-6.212, 0.014, 4.931], [-6.212, 3.089, 4.931], [-3.106, 0.014, 4.931], [-3.106, 3.089, 4.931], [-1.554, 2.502, 5.833], [-1.555, 0.604, 5.818], [-7.764, 2.505, 5.833], [-7.764, 0.608, 5.811], [-4.658, 2.502, 5.834], [-4.657, 0.604, 5.819], [-7.763, 4.997, 7.591], [-4.644, 4.988, 7.608], [-1.568, 4.988, 7.607], [-1.556, 3.092, 7.628], [-4.654, 3.091, 7.628], [-7.763, 3.1, 7.633], [-0.002, 0.622, 8.455], [-6.208, 0.621, 8.461], [-3.105, 0.593, 8.514], [-6.204, 2.515, 8.537], [-0.006, 2.516, 8.534], [-3.105, 2.49, 8.547], [-0.002, 5.004, 10.205], [-6.207, 5.003, 10.215], [-3.105, 4.957, 10.322], [-3.104, 3.065, 10.336], [-6.2, 3.107, 10.354], [-0.008, 3.109, 10.352], [-7.765, 0.585, 11.144], [-1.539, 0.579, 11.178], [-4.668, 0.58, 11.185], [-7.763, 2.472, 11.268], [-4.636, 2.474, 11.305], [-1.571, 2.473, 11.305], [-0.109, 4.807, 13.094], [-6.086, 4.798, 13.121], [-3.108, 0.586, 13.681], [-1.504, 2.754, 13.865], [-4.632, 2.766, 13.848], [-7.75, 2.448, 14.973], [-5.421, 1.553, 15.829], [-0.883, 1.452, 15.804], [-0.792, 4.047, 15.883], [-5.423, 4.059, 15.895], [-7.763, 0.156, 17.354], [-3.096, 2.922, 16.677], [-1.614, 0.334, 17.866], [-6.347, 2.735, 17.881], [-4.746, 0.357, 18.499], [-0.354, 2.725, 18.661], [-2.494, 4.06, 19.832], [-7.117, 1.515, 19.911], [-2.508, 1.57, 19.853], [-7.114, 3.988, 19.909], [-0.222, 0.281, 21.159], [-4.89, 2.807, 21.049], [-1.688, 2.794, 21.89], [-6.346, 0.294, 21.892], [-3.158, 0.284, 22.626], [-7.804, 2.809, 22.736], [-0.885, 4.063, 23.951], [-5.58, 1.52, 23.877], [-0.87, 1.571, 23.929], [-5.581, 3.993, 23.881], [-7.948, 0.364, 25.294], [-3.02, 2.734, 25.131], [-1.762, 0.343, 25.927], [-6.349, 2.743, 25.915], [-4.929, 0.17, 26.447], [-0.283, 2.931, 27.131]]}}], "notes_on_the_results": {"notes": ["the search could add or remove atoms at the chemical potentials given, as if from a reservoir, and the interface energy includes what that gained; had the two crystals been their only source, with pure elements left over, the same cells would give 1.47 J/m², or less if those elements reacted in turn"]}, "run_times": ["structure search with the learned potential PET-MAD (154 atoms): 700 s on 16 vCPUs (AMD EPYC).", "r²SCAN relaxation in our DFT code (154 atoms): 297 s on 16 vCPUs (AMD EPYC).", "r²SCAN single point in our DFT code (154 atoms): 1,004 s on 16 vCPUs (AMD EPYC)."]}